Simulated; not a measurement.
{"material": "amorphous Si₅₉Al₃₁Ca₁₀ oxide", "nominal_atomic_percent": {"Al": 11.29, "Ca": 3.64, "O": 63.57, "Si": 21.49}, "how_its_cells_were_made": "The learned potential PET-MAD-S 1.6 cooled 6 melts of about 101 atoms (starting temperature 3900 to 4400 K) at 85 to 97 K/ps, with its pressure corrected to DFT's, to 45% of their starting temperature, and then to 300 K in a few ps. VASP, in r²SCAN+rVV10 without spin, then relaxed each glass's atoms and volume at 0 K. Springs kept the hot anions from pairing. So fast a quench leaves more disorder than a real glass has, and the composition may really crystallise or unmix.", "cell": "Number 6 of 6. One cell's values scatter about the glass's.", "atoms_in_the_cell": {"Al": 10, "Ca": 4, "O": 61, "Si": 21}, "structure": {"method": "A learned potential's quench, last relaxed in r²SCAN+rVV10 by our DFT code.", "cubic_cell_side_angstrom": 10.843, "positions_angstrom": {"Al": [[7.81, 2.85, 0.07], [1.81, 7.05, 3.04], [4.21, 3.54, 9.14], [8.77, 7.68, 6.81], [10.68, 1.6, 10.74], [8.45, 10.73, 10.05], [4.55, 8.25, 2.26], [10.19, 10.18, 1.97], [1.89, 0.59, 5.89], [9.39, 3.68, 8.59]], "Ca": [[1.72, 3.7, 4.65], [2.61, 9.23, 8.18], [3.53, 6.59, 9.91], [2.65, 0.35, 0.34]], "O": [[4.13, 6.76, 1.4], [1.07, 2.45, 0.8], [9.89, 5.66, 2.06], [1.15, 7.03, 1.45], [9.59, 0.3, 0.57], [8.83, 4.54, 4.14], [9.06, 3.74, 6.9], [1.35, 8.09, 6.57], [8.79, 2.09, 4.9], [5.31, 2.05, 3.33], [0.86, 0.52, 9.76], [7.59, 8.36, 7.89], [6.85, 3.99, 5.62], [3.53, 2.39, 1.63], [5.19, 4.82, 9.93], [7.68, 9.24, 10.38], [9.93, 0.4, 3.31], [7.24, 1.18, 9.8], [4.92, 4.43, 2.33], [3.1, 2.5, 10.04], [1.67, 5.46, 6.54], [3.42, 10.63, 6.65], [3.42, 0.12, 3.27], [0.27, 4.06, 8.52], [0.96, 10.77, 7.27], [0.6, 7.46, 4.18], [5.12, 9.45, 1.18], [0.39, 8.9, 9.05], [5.41, 8.01, 3.69], [5.29, 2.4, 8.45], [3.13, 1.86, 5.09], [3.25, 7.26, 5.09], [9.82, 8.49, 1.91], [7.8, 4.14, 9.57], [7.17, 6.64, 9.96], [7.95, 6.47, 5.89], [2.61, 5.45, 3.2], [0.62, 1.69, 5.16], [5.43, 8.4, 9.47], [10.65, 3.12, 3.25], [10.02, 7.02, 10.58], [9.45, 2.51, 9.95], [4.8, 0.18, 9.96], [9.39, 10.77, 8.6], [5.37, 6.1, 5.52], [1.18, 10.35, 1.98], [2.77, 4.69, 0.7], [2.85, 8.54, 2.87], [8.63, 3.4, 1.55], [3.43, 7.19, 7.72], [9.78, 8.79, 5.84], [1.27, 6.42, 9.08], [5.94, 10.83, 7.67], [1.38, 9.92, 4.7], [3.16, 9.1, 10.34], [5.39, 0.31, 5.08], [9.84, 6.86, 7.94], [2.95, 4.57, 8.52], [5.21, 8.76, 6.19], [6.17, 2.64, 0.8], [6.38, 5.42, 7.76]], "Si": [[5.02, 10.35, 6.42], [6.63, 5.27, 9.32], [5.84, 1.0, 8.95], [7.08, 8.16, 9.37], [5.11, 2.86, 1.96], [3.65, 5.33, 1.95], [10.18, 1.73, 4.14], [4.32, 1.15, 4.22], [4.74, 9.46, 10.48], [0.41, 8.56, 5.32], [0.1, 10.49, 8.6], [6.71, 5.52, 6.18], [2.49, 6.91, 6.48], [2.5, 3.1, 0.55], [4.89, 7.57, 5.13], [8.4, 3.58, 5.42], [1.46, 5.04, 8.18], [9.44, 4.22, 2.67], [10.73, 7.33, 9.17], [10.38, 7.07, 1.34], [2.15, 9.97, 3.21]]}}, "density": {"method": "The volume that VASP's r²SCAN+rVV10 gave after the learned potential's quench.", "known_error": "It was 4% from the measured density (root mean square) in 45 oxide glasses and dense films.", "g_per_cm3": 2.6}, "thermal_conductivity": {"method": "Calculated by the harmonic theory of Allen and Feldman, in r²SCAN+rVV10 without spin, by our plane-wave PAW DFT code. That relaxed the cell's atoms again at its volume, to 0.003 eV/Å, and found its force constants by perturbation theory, at 500 eV and Γ. They were interpolated to 4×4×4 wavevectors, with the long-ranged forces of the Born charges. A mode's diffusivity sums its couplings to the others by the heat flux, and we gave that sum's delta function a Gaussian's standard deviation of 1.5 meV, which is four spacings of the lower half of the modes. The modes have Bose–Einstein statistics, and the structure is frozen at every temperature. Anharmonicity, the long free paths of sound waves, any electrons' heat and a film's interfaces are left out.", "known_error": "It usually reads low, and it failed its check on films. For about 55 bulk oxide glasses at room temperature, it gave a median 0.8 of the measured value, and 0.65 to 1.1 for eight in ten. About a quarter of those were measured as diffusivities, which we multiplied by our own heat capacities. For 19 oxide and nitride films the median was 0.8 too, but that range was 0.5 to 1.6, and it predicted the changes between one laboratory's films no better than assuming none. In–Zn and In–Ga–Zn oxides read 0.45 to 0.75, and no oxide of Hf or Zr could be checked. Other temperatures are nearly unchecked, and the cold values can be much lower still, as Si₃N₄'s was at 100 K.", "at_300_k_w_per_m_k": 0.929, "along_x_y_and_z_at_300_k_w_per_m_k": [0.816, 0.994, 0.978], "by_temperature_w_per_m_k": {"100 K": 0.436, "150 K": 0.626, "200 K": 0.76, "250 K": 0.857, "300 K": 0.929, "400 K": 1.03, "500 K": 1.09, "600 K": 1.12}}, "dielectric_response": {"method": "Perturbation theory in r²SCAN+rVV10 by our DFT code, on a shifted 2×2×2 mesh, with the ions' part from the harmonic modes at Γ. One soft mode can dominate that part in a cell.", "known_error": "These weren't themselves checked against measurements. In 356 oxide cells both constants were a median 2% above those of a method in VASP, whose static constant erred by about 25% against measured oxides. That one was 1.6 to 1.8 times too high for five of nine films with much La or Zr, and only 0.4 to 0.6 of the four highest measured constants, those of Nb₂O₅, SrTa₂O₆, LaLuO₃ and a bismuth borate.", "electronic_dielectric_constant": 2.42, "static_dielectric_constant": 5.33, "mean_born_charges_e": {"Al": 2.76, "Ca": 2.3, "O": -1.67, "Si": 3.1}}, "run_times": ["r²SCAN+rVV10 relaxation, perturbation theory with a field and Allen–Feldman sums in our DFT code (96 atoms): 345 s on 16 vCPUs (AMD EPYC)."]}